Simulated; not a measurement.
{"formula": "PbO", "space_group": "P4/nmm", "property": "barrier to an ion's migration", "of": {"ion": "Pb", "charge": 2, "mechanism": "vacancy", "path": "the easiest that leads in all three directions"}, "method": {"name": "r²SCAN+rVV10 in a supercell, on paths from nudged elastic bands in the learned potential PET-OMat", "program": "The DFT code, with UPET 0.3.1 and ASE 3.30 for the paths", "known_error": "For doubly charged ions in crystals without moments we have compared only four barriers with measurements, which plain r²SCAN missed by 0.1 to 0.3 eV, three of them too low."}, "notes": ["The barrier is the least energy, above the lowest form of one isolated vacancy, at which the hops that were found join into one network in three directions. The energy to make the vacancy, its binding to other defects, and zero-point motion are left out.", "The potential's own values come from structures that the learned potential PET-OMat relaxed and DFT didn't. The potential was trained on PBE, and has no notion of charge.", "The limiting hop is that of DFT's path, and needn't be the one that sets the potential's own barrier.", "Within one search, any second potential only recalculates the energies, with no atom moved, and its figures aren't given here.", "The search follows a limited number of forms and hops, and can miss a lower path.", "Fixed settings of the search for hops, unless a run says otherwise: BFGS relaxes the defect's forms to 0.015 eV/Å or for 150 steps, whichever comes first. A band starts with 5 to 9 images between its ends, and has springs of 1 eV/Å² and the improved tangent. FIRE moves it to 0.3 eV/Å or for 25 steps, and then, with its top image climbing and looser limits for the others, to 0.04 eV/Å or for 80 steps. A band that passes a resting place is split there. A top image that hasn't settled is then moved on its own, by BFGS. A hop is given up if its ends relax to other places, if over 0.12 eV/Å is left on its top image, or if an atom jumps over 2.2 Å between images. In a larger cell BFGS relaxes each form and saddle to 0.01 eV/Å or for 110 steps, with a saddle kept from moving along its band. Any band still running 120 minutes into the search is stopped, and so is any relaxation at 180 minutes.", "Fixed settings of DFT's correction of a hop: it takes up to 10 quasi-Newton steps, which start from the potential's force constants and move no atom over 0.2 Å. They end once the next is predicted to change the energy by under 0.02 eV, or 0.06 after the last that is allowed, and that change is added. A saddle whose first forces reach 0.15 eV/Å (rms) is also tested by a step off it, if any step is left.", "The values leave out spin–orbit coupling.", "The remaining notes are on the crystal's structure and ground state.", "The gap in r²SCAN+rVV10 is typically 20 to 30% too narrow, by our tests."], "caution": "Some of these results are doubtful; see the notes after them.", "values": {"barrier_in_all_three_directions_eV": 2.09, "hops_calculated_in_DFT": [{"between": "two Pb sites", "length_Å": 3.86, "direction": "along ⟨111⟩", "saddle_above_the_lowest_form_eV": 1.88}, {"between": "two Pb sites", "length_Å": 3.68, "direction": "along ⟨111⟩", "saddle_above_the_lowest_form_eV": 2.09}], "neighbours_of_the_moving_ion": {"at_the_limiting_saddle": "4 O at 2.24 to 2.47 Å and 3 Pb at 3.25 to 3.60 Å", "nearest_other_atom_there": "Pb at 3.99 Å", "nearest_O_when_it_is_on_its_lattice_site": "4 at 2.32 Å"}, "by_the_learned_potential_alone": {"barrier_in_all_three_directions_without_size_correction_eV": 1.71, "energies_along_the_limiting_hop_without_size_correction_eV": [0.0, 0.12, 1.38, 1.25, 1.14, 0.63, 0.28, 0.1, 0.01], "limiting_hop_bows_by_Å": 0.9}}, "structure": {"origin_choice": 2, "cell": {"a": 3.979, "c": 5.012}, "sites": [["Pb", "2c", 0.25, 0.25, 0.2363], ["O", "2a", 0.75, 0.25, 0]], "relaxed_in": "r²SCAN+rVV10", "starting_structure": "a measured one from the Crystallography Open Database"}, "ground_state": {"method": "r²SCAN+rVV10", "program": "dft", "energy_above_hull_meV_per_atom": 0, "magnetic_order": "none"}, "notes_on_the_results": {"notes": ["The supercell has 64 atoms and repeats every 11.3 Å, with the crystal's lattice held. The vacancy is made by removing Pb²⁺, against a uniform background charge, so no polaron goes with it. PET-MAD was tried first, but didn't reach the saddle of a hop that might decide the barrier.", "The barrier isn't corrected for the strain between the defect and its periodic copies, which is often worth 0.1 eV. The potential's correction, from a cell of 320 atoms (20.1 Å), wasn't applied, since the potential is too far from r²SCAN+rVV10 here.", "On the potential's vacancy and saddle, r²SCAN+rVV10 found forces of 0.50 eV/Å (rms). Relaxing them in r²SCAN+rVV10 moved atoms by up to 0.30 Å. That took 1 step for the vacancy and 3 steps for the saddle.", "The easiest path, which crosses the crystal in the ab plane, takes 1.09 eV with a size correction, by a calculation that rests partly on structures which only the potential relaxed."]}, "run_times": {"this_property": ["The learned potential PET-MAD, relaxations and nudged elastic bands for a vacancy's hops (63 atoms, at least 3 paths, minima and saddles relaxed again with 319 atoms): 9.0 min on 16 vCPUs (AMD EPYC).", "The learned potential PET-OMat, relaxations and nudged elastic bands for a vacancy's hops (63 atoms, at least 4 paths, minima and saddles relaxed again with 319 atoms): 3.9 min on 16 vCPUs (Intel Xeon).", "The learned potential PET-OMat, finite-difference Hessian to precondition DFT's steps, 3 runs (63 atoms): 31 to 36 s each on 4 vCPUs (AMD EPYC), summing to 1.7 min.", "r²SCAN+rVV10 single point, 9 runs (63 atoms, 1 k-point, charged cell): 20 to 27 s each on 4 vCPUs (AMD EPYC), summing to 3.7 min.", "Together these used 3.8 vCPU-hours."]}}